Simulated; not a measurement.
{"formula": "BaEr2CoO5", "space_group": "Pnma", "property": "a calculation that gave no result", "of": {"calculation": "the electrons' response", "settings": {"functional": "hse06"}}, "method": {"name": "the electrons' response in HSE06, for the crystal as relaxed in r²SCAN+U (U = 2.3 eV on Co)", "program": "our DFT code"}, "notes": ["The remaining notes are on the crystal's structure and ground state.", "Er is calculated as trivalent, with its 4f electrons held in the core, so their moment and levels are left out. Its PAW file is pslibrary's, regenerated with an added f projector that was set by agreement with VASP.", "In our tests on oxides, the gap in r²SCAN with a U missed measured ones by 0.5 eV on average, and was about as often too wide as too narrow.", "r²SCAN+U can choose the wrong magnetic order, or give one to a crystal that really has none."], "structure": {"cell": {"a": 12.181, "b": 5.672, "c": 7.003}, "sites": [["Ba", "4c", 0.0994, 0.25, 0.0791], ["Er", "4c", 0.2083, 0.25, 0.6213], ["Er", "4c", 0.4257, 0.25, 0.9018], ["Co", "4c", 0.3468, 0.25, 0.307], ["O", "4c", 0.3973, 0.25, 0.5783], ["O", "8d", 0.0654, 0.5022, 0.6659], ["O", "8d", 0.2246, 0.4997, 0.3628]], "relaxed_in": "r²SCAN+U (U = 2.3 eV on Co)", "starting_structure": "a measured one from the Crystallography Open Database"}, "ground_state": {"method": "r²SCAN+U", "program": "our DFT code", "energy_above_hull_meV_per_atom": 0, "magnetic_order_without_4f_moments": "antiferromagnetic"}, "notes_on_the_results": {"notes": ["It was stopped before it finished."]}, "run_times": {"this_calculation": ["Our DFT code, HSE06 single point, unfinished (72 atoms, 8 k-points, spin-polarised): 5.0 h on 16 vCPUs (AMD EPYC)."]}}